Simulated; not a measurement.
{"formula": "ZrF4", "space_group": "P4_2/m", "property": "shifts of the vibrations at Γ with pressure", "method": {"name": "harmonic modes at Γ, from force constants by perturbation theory in r²SCAN, in cells with 2% less and more volume, with the shape and atoms relaxed", "program": "The DFT code, with our own scripts for the modes and their slopes", "known_error": "In our tests on 14 insulators without moments, half of 62 measured slopes, all under 10 cm⁻¹ per GPa, were met within 0.4, and nine in ten within 1.1."}, "notes": ["A Grüneisen parameter is −d ln ν/d ln V, and a slope is that times the frequency over the bulk modulus, both at zero pressure and 0 K.", "In our tests, two codes' Grüneisen parameters differed by up to 0.15 for lines above 170 cm⁻¹, and mostly by up to 0.4 for those from 90 to 150, and none under 90 was compared. For a line near 90 cm⁻¹ that pressure softens fast, they were −5.9 and −4.4.", "Polar modes are taken at their transverse frequencies.", "The remaining notes are on the crystal's structure and ground state.", "The gap of a halide in r²SCAN is typically 25 to 35% too narrow, by our tests."], "values": {"highest_mode_slope_cm-1_per_GPa": 6.8, "highest_mode_gruneisen_parameter": 1.15, "least_gruneisen_parameter_of_modes_from_50_cm-1": -1.1, "modes": [{"frequency_cm-1": 74, "symmetry": "Eg", "allowed_in": "Raman", "gruneisen_parameter": 0.1, "slope_cm-1_per_GPa": 0.1, "kinetic_energy_and_motion": "Zr 63%, F 37%"}, {"frequency_cm-1": 85, "symmetry": "Eg", "allowed_in": "Raman", "gruneisen_parameter": -0.3, "slope_cm-1_per_GPa": -0.2, "kinetic_energy_and_motion": "Zr 65%, F 35%"}, {"frequency_cm-1": 92, "symmetry": "Bu", "allowed_in": "neither Raman nor infrared", "gruneisen_parameter": -0.4, "slope_cm-1_per_GPa": -0.3, "kinetic_energy_and_motion": "Zr 70%, F 30%"}, {"frequency_cm-1": 94, "symmetry": "Bg", "allowed_in": "Raman", "gruneisen_parameter": 0.7, "slope_cm-1_per_GPa": 0.6, "kinetic_energy_and_motion": "Zr 62%, F 38%"}, {"frequency_cm-1": 113, "symmetry": "Eu", "allowed_in": "infrared", "gruneisen_parameter": 0.1, "slope_cm-1_per_GPa": 0.1, "kinetic_energy_and_motion": "F 96%"}, {"frequency_cm-1": 114, "symmetry": "Ag", "allowed_in": "Raman", "gruneisen_parameter": 0.3, "slope_cm-1_per_GPa": 0.3, "kinetic_energy_and_motion": "F 96%"}, {"frequency_cm-1": 117, "symmetry": "Bg", "allowed_in": "Raman", "gruneisen_parameter": -1.1, "slope_cm-1_per_GPa": -1.2, "kinetic_energy_and_motion": "F 100%"}, {"frequency_cm-1": 122, "symmetry": "Bg", "allowed_in": "Raman", "gruneisen_parameter": -1.0, "slope_cm-1_per_GPa": -1.1, "kinetic_energy_and_motion": "F 92%"}, {"frequency_cm-1": 124, "symmetry": "Au", "allowed_in": "infrared", "gruneisen_parameter": 0.9, "slope_cm-1_per_GPa": 1.0, "kinetic_energy_and_motion": "Zr 73%, F 27%"}, {"frequency_cm-1": 130, "symmetry": "Ag", "allowed_in": "Raman", "gruneisen_parameter": -0.3, "slope_cm-1_per_GPa": -0.4, "kinetic_energy_and_motion": "F 72%, Zr 28%"}, {"frequency_cm-1": 141, "symmetry": "Eu", "allowed_in": "infrared", "gruneisen_parameter": 0.6, "slope_cm-1_per_GPa": 0.8, "kinetic_energy_and_motion": "F 89%"}, {"frequency_cm-1": 144, "symmetry": "Au", "allowed_in": "infrared", "gruneisen_parameter": -0.2, "slope_cm-1_per_GPa": -0.3, "kinetic_energy_and_motion": "F 74%, Zr 26%"}, {"frequency_cm-1": 157, "symmetry": "Bu", "allowed_in": "neither Raman nor infrared", "gruneisen_parameter": -0.3, "slope_cm-1_per_GPa": -0.5, "kinetic_energy_and_motion": "F 81%, Zr 19%"}, {"frequency_cm-1": 164, "symmetry": "Ag", "allowed_in": "Raman", "gruneisen_parameter": 0.6, "slope_cm-1_per_GPa": 0.9, "kinetic_energy_and_motion": "F 72%, Zr 28%"}, {"frequency_cm-1": 166, "symmetry": "Eu", "allowed_in": "infrared", "gruneisen_parameter": 0.2, "slope_cm-1_per_GPa": 0.4, "kinetic_energy_and_motion": "F 98%"}, {"frequency_cm-1": 178, "symmetry": "Eg", "allowed_in": "Raman", "gruneisen_parameter": 0.94, "slope_cm-1_per_GPa": 1.6, "kinetic_energy_and_motion": "F 69%, Zr 31%"}, {"frequency_cm-1": 178, "symmetry": "Bg", "allowed_in": "Raman", "gruneisen_parameter": 1.35, "slope_cm-1_per_GPa": 2.3, "kinetic_energy_and_motion": "F 97%"}, {"frequency_cm-1": 179, "symmetry": "Ag", "allowed_in": "Raman", "gruneisen_parameter": 1.11, "slope_cm-1_per_GPa": 1.9, "kinetic_energy_and_motion": "F 92%"}, {"frequency_cm-1": 184, "symmetry": "Eu", "allowed_in": "infrared", "gruneisen_parameter": 0.81, "slope_cm-1_per_GPa": 1.4, "kinetic_energy_and_motion": "F 83%, Zr 17%"}, {"frequency_cm-1": 185, "symmetry": "Bu", "allowed_in": "neither Raman nor infrared", "gruneisen_parameter": 0.19, "slope_cm-1_per_GPa": 0.3, "kinetic_energy_and_motion": "Zr 51%, F 49%"}, {"frequency_cm-1": 192, "symmetry": "Bg", "allowed_in": "Raman", "gruneisen_parameter": 0.65, "slope_cm-1_per_GPa": 1.2, "kinetic_energy_and_motion": "F 79%, Zr 21%"}, {"frequency_cm-1": 197, "symmetry": "Eg", "allowed_in": "Raman", "gruneisen_parameter": 0.2, "slope_cm-1_per_GPa": 0.4, "kinetic_energy_and_motion": "F 86%"}, {"frequency_cm-1": 208, "symmetry": "Ag", "allowed_in": "Raman", "gruneisen_parameter": 1.61, "slope_cm-1_per_GPa": 3.1, "kinetic_energy_and_motion": "F 74%, Zr 26%"}, {"frequency_cm-1": 209, "symmetry": "Au", "allowed_in": "infrared", "gruneisen_parameter": 0.39, "slope_cm-1_per_GPa": 0.8, "kinetic_energy_and_motion": "F 89%"}, {"frequency_cm-1": 214, "symmetry": "Eu", "allowed_in": "infrared", "gruneisen_parameter": 0.88, "slope_cm-1_per_GPa": 1.8, "kinetic_energy_and_motion": "F 88%"}, {"frequency_cm-1": 215, "symmetry": "Eg", "allowed_in": "Raman", "gruneisen_parameter": 0.84, "slope_cm-1_per_GPa": 1.7, "kinetic_energy_and_motion": "F 81%, Zr 19%"}, {"frequency_cm-1": 221, "symmetry": "Bg", "allowed_in": "Raman", "gruneisen_parameter": 1.09, "slope_cm-1_per_GPa": 2.3, "kinetic_energy_and_motion": "F 72%, Zr 28%"}, {"frequency_cm-1": 221, "symmetry": "Bu", "allowed_in": "neither Raman nor infrared", "gruneisen_parameter": 2.25, "slope_cm-1_per_GPa": 4.7, "kinetic_energy_and_motion": "F 58%, Zr 42%"}, {"frequency_cm-1": 231, "symmetry": "Eu", "allowed_in": "infrared", "gruneisen_parameter": 0.6, "slope_cm-1_per_GPa": 1.3, "kinetic_energy_and_motion": "F 83%, Zr 17%"}, {"frequency_cm-1": 238, "symmetry": "Ag", "allowed_in": "Raman", "gruneisen_parameter": 1.1, "slope_cm-1_per_GPa": 2.5, "kinetic_energy_and_motion": "F 100%"}, {"frequency_cm-1": 238, "symmetry": "Bu", "allowed_in": "neither Raman nor infrared", "gruneisen_parameter": 1.52, "slope_cm-1_per_GPa": 3.4, "kinetic_energy_and_motion": "F 91%"}, {"frequency_cm-1": 240, "symmetry": "Au", "allowed_in": "infrared", "gruneisen_parameter": 0.72, "slope_cm-1_per_GPa": 1.6, "kinetic_energy_and_motion": "F 91%"}, {"frequency_cm-1": 247, "symmetry": "Bg", "allowed_in": "Raman", "gruneisen_parameter": 0.85, "slope_cm-1_per_GPa": 2.0, "kinetic_energy_and_motion": "F 93%"}, {"frequency_cm-1": 250, "symmetry": "Au", "allowed_in": "infrared", "gruneisen_parameter": 1.02, "slope_cm-1_per_GPa": 2.4, "kinetic_energy_and_motion": "F 72%, Zr 28%"}, {"frequency_cm-1": 254, "symmetry": "Ag", "allowed_in": "Raman", "gruneisen_parameter": 1.0, "slope_cm-1_per_GPa": 2.4, "kinetic_energy_and_motion": "F 91%"}, {"frequency_cm-1": 257, "symmetry": "Bg", "allowed_in": "Raman", "gruneisen_parameter": 1.4, "slope_cm-1_per_GPa": 3.4, "kinetic_energy_and_motion": "F 67%, Zr 33%"}, {"frequency_cm-1": 258, "symmetry": "Eg", "allowed_in": "Raman", "gruneisen_parameter": 1.25, "slope_cm-1_per_GPa": 3.0, "kinetic_energy_and_motion": "F 85%, Zr 15%"}, {"frequency_cm-1": 262, "symmetry": "Eu", "allowed_in": "infrared", "gruneisen_parameter": 1.04, "slope_cm-1_per_GPa": 2.6, "kinetic_energy_and_motion": "F 84%, Zr 16%"}, {"frequency_cm-1": 265, "symmetry": "Bu", "allowed_in": "neither Raman nor infrared", "gruneisen_parameter": 1.1, "slope_cm-1_per_GPa": 2.7, "kinetic_energy_and_motion": "F 57%, Zr 43%"}, {"frequency_cm-1": 265, "symmetry": "Eu", "allowed_in": "infrared", "gruneisen_parameter": 1.37, "slope_cm-1_per_GPa": 3.4, "kinetic_energy_and_motion": "F 75%, Zr 25%"}, {"frequency_cm-1": 265, "symmetry": "Au", "allowed_in": "infrared", "gruneisen_parameter": 0.53, "slope_cm-1_per_GPa": 1.3, "kinetic_energy_and_motion": "F 97%"}, {"frequency_cm-1": 266, "symmetry": "Ag", "allowed_in": "Raman", "gruneisen_parameter": 1.28, "slope_cm-1_per_GPa": 3.2, "kinetic_energy_and_motion": "F 78%, Zr 22%"}, {"frequency_cm-1": 277, "symmetry": "Bg", "allowed_in": "Raman", "gruneisen_parameter": 0.12, "slope_cm-1_per_GPa": 0.3, "kinetic_energy_and_motion": "F 98%"}, {"frequency_cm-1": 281, "symmetry": "Eg", "allowed_in": "Raman", "gruneisen_parameter": 1.52, "slope_cm-1_per_GPa": 4.0, "kinetic_energy_and_motion": "Zr 63%, F 37%"}, {"frequency_cm-1": 297, "symmetry": "Bg", "allowed_in": "Raman", "gruneisen_parameter": 0.64, "slope_cm-1_per_GPa": 1.8, "kinetic_energy_and_motion": "F 99%"}, {"frequency_cm-1": 308, "symmetry": "Ag", "allowed_in": "Raman", "gruneisen_parameter": 0.81, "slope_cm-1_per_GPa": 2.4, "kinetic_energy_and_motion": "Zr 58%, F 42%"}, {"frequency_cm-1": 320, "symmetry": "Au", "allowed_in": "infrared", "gruneisen_parameter": 1.04, "slope_cm-1_per_GPa": 3.1, "kinetic_energy_and_motion": "Zr 75%, F 25%"}, {"frequency_cm-1": 324, "symmetry": "Eu", "allowed_in": "infrared", "gruneisen_parameter": 0.84, "slope_cm-1_per_GPa": 2.6, "kinetic_energy_and_motion": "F 67%, Zr 33%"}, {"frequency_cm-1": 333, "symmetry": "Eu", "allowed_in": "infrared", "gruneisen_parameter": 0.77, "slope_cm-1_per_GPa": 2.4, "kinetic_energy_and_motion": "F 53%, Zr 47%"}, {"frequency_cm-1": 337, "symmetry": "Bu", "allowed_in": "neither Raman nor infrared", "gruneisen_parameter": 2.48, "slope_cm-1_per_GPa": 7.8, "kinetic_energy_and_motion": "F 89%; stretches Zr–F"}, {"frequency_cm-1": 338, "symmetry": "Eg", "allowed_in": "Raman", "gruneisen_parameter": 1.66, "slope_cm-1_per_GPa": 5.3, "kinetic_energy_and_motion": "F 98%; stretches Zr–F"}, {"frequency_cm-1": 339, "symmetry": "Ag", "allowed_in": "Raman", "gruneisen_parameter": 0.72, "slope_cm-1_per_GPa": 2.3, "kinetic_energy_and_motion": "F 64%, Zr 36%"}, {"frequency_cm-1": 350, "symmetry": "Bg", "allowed_in": "Raman", "gruneisen_parameter": 1.06, "slope_cm-1_per_GPa": 3.5, "kinetic_energy_and_motion": "F 96%"}, {"frequency_cm-1": 353, "symmetry": "Ag", "allowed_in": "Raman", "gruneisen_parameter": 1.27, "slope_cm-1_per_GPa": 4.2, "kinetic_energy_and_motion": "F 95%"}, {"frequency_cm-1": 359, "symmetry": "Bu", "allowed_in": "neither Raman nor infrared", "gruneisen_parameter": 0.72, "slope_cm-1_per_GPa": 2.4, "kinetic_energy_and_motion": "F 85%, Zr 15%"}, {"frequency_cm-1": 369, "symmetry": "Ag", "allowed_in": "Raman", "gruneisen_parameter": 2.01, "slope_cm-1_per_GPa": 7.0, "kinetic_energy_and_motion": "F 98%"}, {"frequency_cm-1": 369, "symmetry": "Bu", "allowed_in": "neither Raman nor infrared", "gruneisen_parameter": 1.73, "slope_cm-1_per_GPa": 6.0, "kinetic_energy_and_motion": "F 98%; stretches Zr–F"}, {"frequency_cm-1": 371, "symmetry": "Eu", "allowed_in": "infrared", "gruneisen_parameter": 1.31, "slope_cm-1_per_GPa": 4.6, "kinetic_energy_and_motion": "F 78%, Zr 22%; stretches Zr–F"}, {"frequency_cm-1": 381, "symmetry": "Au", "allowed_in": "infrared", "gruneisen_parameter": 1.65, "slope_cm-1_per_GPa": 5.9, "kinetic_energy_and_motion": "F 99%; stretches Zr–F"}, {"frequency_cm-1": 382, "symmetry": "Bg", "allowed_in": "Raman", "gruneisen_parameter": 0.38, "slope_cm-1_per_GPa": 1.4, "kinetic_energy_and_motion": "Zr 53%, F 47%"}, {"frequency_cm-1": 385, "symmetry": "Ag", "allowed_in": "Raman", "gruneisen_parameter": 1.98, "slope_cm-1_per_GPa": 7.2, "kinetic_energy_and_motion": "F 95%; stretches Zr–F"}, {"frequency_cm-1": 386, "symmetry": "Eg", "allowed_in": "Raman", "gruneisen_parameter": 1.39, "slope_cm-1_per_GPa": 5.0, "kinetic_energy_and_motion": "F 95%; stretches Zr–F"}, {"frequency_cm-1": 399, "symmetry": "Bu", "allowed_in": "neither Raman nor infrared", "gruneisen_parameter": 1.34, "slope_cm-1_per_GPa": 5.0, "kinetic_energy_and_motion": "F 90%; stretches Zr–F"}, {"frequency_cm-1": 400, "symmetry": "Eu", "allowed_in": "infrared", "gruneisen_parameter": 0.74, "slope_cm-1_per_GPa": 2.8, "kinetic_energy_and_motion": "F 85%, Zr 15%"}, {"frequency_cm-1": 402, "symmetry": "Eg", "allowed_in": "Raman", "gruneisen_parameter": 1.58, "slope_cm-1_per_GPa": 6.0, "kinetic_energy_and_motion": "F 93%; stretches Zr–F"}, {"frequency_cm-1": 406, "symmetry": "Au", "allowed_in": "infrared", "gruneisen_parameter": 1.23, "slope_cm-1_per_GPa": 4.7, "kinetic_energy_and_motion": "F 96%; stretches Zr–F"}, {"frequency_cm-1": 407, "symmetry": "Ag", "allowed_in": "Raman", "gruneisen_parameter": 0.94, "slope_cm-1_per_GPa": 3.6, "kinetic_energy_and_motion": "F 76%, Zr 24%; stretches Zr–F"}, {"frequency_cm-1": 418, "symmetry": "Bg", "allowed_in": "Raman", "gruneisen_parameter": 1.36, "slope_cm-1_per_GPa": 5.4, "kinetic_energy_and_motion": "F 62%, Zr 38%; stretches Zr–F"}, {"frequency_cm-1": 420, "symmetry": "Eg", "allowed_in": "Raman", "gruneisen_parameter": 1.16, "slope_cm-1_per_GPa": 4.6, "kinetic_energy_and_motion": "F 97%; stretches Zr–F"}, {"frequency_cm-1": 424, "symmetry": "Bu", "allowed_in": "neither Raman nor infrared", "gruneisen_parameter": 1.89, "slope_cm-1_per_GPa": 7.5, "kinetic_energy_and_motion": "F 89%; stretches Zr–F"}, {"frequency_cm-1": 427, "symmetry": "Eu", "allowed_in": "infrared", "gruneisen_parameter": 1.65, "slope_cm-1_per_GPa": 6.6, "kinetic_energy_and_motion": "F 93%; stretches Zr–F"}, {"frequency_cm-1": 435, "symmetry": "Eg", "allowed_in": "Raman", "gruneisen_parameter": 2.32, "slope_cm-1_per_GPa": 9.5, "kinetic_energy_and_motion": "F 95%; stretches Zr–F"}, {"frequency_cm-1": 436, "symmetry": "Au", "allowed_in": "infrared", "gruneisen_parameter": 2.15, "slope_cm-1_per_GPa": 8.8, "kinetic_energy_and_motion": "F 96%; stretches Zr–F"}, {"frequency_cm-1": 439, "symmetry": "Bu", "allowed_in": "neither Raman nor infrared", "gruneisen_parameter": 1.29, "slope_cm-1_per_GPa": 5.3, "kinetic_energy_and_motion": "F 83%, Zr 17%; stretches Zr–F"}, {"frequency_cm-1": 454, "symmetry": "Au", "allowed_in": "infrared", "gruneisen_parameter": 1.98, "slope_cm-1_per_GPa": 8.4, "kinetic_energy_and_motion": "F 91%; stretches Zr–F"}, {"frequency_cm-1": 456, "symmetry": "Bg", "allowed_in": "Raman", "gruneisen_parameter": 1.61, "slope_cm-1_per_GPa": 6.9, "kinetic_energy_and_motion": "F 83%, Zr 17%; stretches Zr–F"}, {"frequency_cm-1": 459, "symmetry": "Ag", "allowed_in": "Raman", "gruneisen_parameter": 0.84, "slope_cm-1_per_GPa": 3.6, "kinetic_energy_and_motion": "F 61%, Zr 39%; stretches Zr–F"}, {"frequency_cm-1": 468, "symmetry": "Eu", "allowed_in": "infrared", "gruneisen_parameter": 1.3, "slope_cm-1_per_GPa": 5.7, "kinetic_energy_and_motion": "F 90%; stretches Zr–F"}, {"frequency_cm-1": 471, "symmetry": "Eg", "allowed_in": "Raman", "gruneisen_parameter": 1.47, "slope_cm-1_per_GPa": 6.5, "kinetic_energy_and_motion": "F 93%; stretches Zr–F"}, {"frequency_cm-1": 501, "symmetry": "Ag", "allowed_in": "Raman", "gruneisen_parameter": -0.2, "slope_cm-1_per_GPa": -0.9, "kinetic_energy_and_motion": "F 95%; stretches Zr–F"}, {"frequency_cm-1": 501, "symmetry": "Eu", "allowed_in": "infrared", "gruneisen_parameter": -0.01, "slope_cm-1_per_GPa": 0.0, "kinetic_energy_and_motion": "F 93%; stretches Zr–F"}, {"frequency_cm-1": 511, "symmetry": "Bg", "allowed_in": "Raman", "gruneisen_parameter": -0.02, "slope_cm-1_per_GPa": -0.1, "kinetic_energy_and_motion": "F 85%, Zr 15%; stretches Zr–F"}, {"frequency_cm-1": 555, "symmetry": "Bu", "allowed_in": "neither Raman nor infrared", "gruneisen_parameter": 1.26, "slope_cm-1_per_GPa": 6.5, "kinetic_energy_and_motion": "F 100%; stretches Zr–F"}, {"frequency_cm-1": 591, "symmetry": "Eu", "allowed_in": "infrared", "gruneisen_parameter": 1.1, "slope_cm-1_per_GPa": 6.1, "kinetic_energy_and_motion": "F 99%; stretches Zr–F"}, {"frequency_cm-1": 616, "symmetry": "Eg", "allowed_in": "Raman", "gruneisen_parameter": 1.13, "slope_cm-1_per_GPa": 6.5, "kinetic_energy_and_motion": "F 100%; stretches Zr–F"}, {"frequency_cm-1": 616, "symmetry": "Bg", "allowed_in": "Raman", "gruneisen_parameter": 1.11, "slope_cm-1_per_GPa": 6.4, "kinetic_energy_and_motion": "F 93%; stretches Zr–F"}, {"frequency_cm-1": 631, "symmetry": "Au", "allowed_in": "infrared", "gruneisen_parameter": 1.15, "slope_cm-1_per_GPa": 6.8, "kinetic_energy_and_motion": "F 98%; stretches Zr–F"}], "bulk_modulus_GPa": 106, "percent_change_of_axes_for_1_percent_of_volume": {"a": 0.35, "c": 0.3}}, "structure": {"cell": {"a": 7.917, "c": 7.73}, "sites": [["Zr", "8k", 0.1804, 0.3173, 0.2301], ["F", "4i", 0, 0.5, 0.2982], ["F", "4j", 0.1646, 0.4617, 0], ["F", "4j", 0.2082, 0.1715, 0], ["F", "4j", 0.3188, 0.8046, 0], ["F", "8k", 0.0597, 0.7886, 0.1928], ["F", "8k", 0.2968, 0.5638, 0.2871]], "relaxed_in": "r²SCAN", "starting_structure": "a measured one from the Crystallography Open Database"}, "ground_state": {"method": "r²SCAN", "program": "dft", "energy_above_hull_meV_per_atom": 0, "magnetic_order": "none"}, "notes_on_the_results": {"notes": ["A separate calculation of its harmonic spectrum, by frozen waves, found no imaginary mode at its own wavevectors."]}, "run_times": {"this_property": ["r²SCAN relaxation in a fixed cell, 5 runs (40 atoms, 96 k-points): from 16 s (1 step) to 41 s (5 steps) on 16 vCPUs (AMD EPYC), summing to 2.1 min.", "r²SCAN DFPT Γ-point phonons with their ground state, 3 runs (40 atoms, 3×3×3 k-mesh): 51 s to 2.7 min each on 16 vCPUs, summing to 5.6 min.", "Together these used 2.1 vCPU-hours."]}}